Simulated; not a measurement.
{"formula": "Y3Pd2Ga", "space_group": "P4/mmm", "property": "relaxed structure and formation energy", "method": {"name": "r²SCAN", "program": "dft", "known_error": "On alloys and other crystals with few anions or none in our tests, it missed measured formation enthalpies by 0.05 eV per atom and volumes by 1.5% on average. Its competing phases and elements may have used any of our builds. Put on one zero, their energies agreed within 0.13 meV per atom in nine of ten, but about one magnetic run in fifty ended in another state."}, "notes": ["A learned potential took the relaxation's first steps, and DFT finished it. No distortion of lower symmetry was looked for, except any that an order of spins or orbitals brings, so the crystal may be unstable against one.", "The hull is built from a list of measured and predicted phases of these elements, in the same method. Most of those were relaxed by a learned potential and then loosely by DFT, which in a few left the potential's cell as it was.", "In our tests the cohesive energies of 22 transition metals missed by 0.4 eV per atom on average, and a compound carries its elements' errors in proportion.", "The states at the Fermi level are averaged over about 0.1 eV.", "A label such as Y1 counts that element's sites, in the structure's order.", "The formation energy is relative to hcp Y (ferromagnetic in r²SCAN, unlike the real metal; the moments lower that metal by about 40 meV per Y atom), fcc Pd (ferromagnetic in r²SCAN, unlike the real metal; the moments lower that metal by about 10 meV per Pd atom) and α-Ga.", "Our list of phases has no other structure of this formula, so none was compared."], "values": {"formation_energy_eV_per_atom": -0.812, "energy_above_hull_meV_per_atom": 57, "cohesive_energy_eV_per_atom": 4.71, "band_gap_eV": 0.0, "states_at_fermi_level_per_eV_per_atom": 0.55, "unenhanced_sommerfeld_coefficient_mJ_per_K2_per_mol_of_atoms": 1.3, "density_g_per_cm3": 6.94, "volume_Å3_per_atom": 21.9, "magnetic_order": "none", "dimensions_of_bonding": 3, "is_polar": false, "nearest_neighbours_Å": {"Y–Pd": 3.01, "Y–Ga": 3.09}, "neighbours": {"Y1": "8 Pd at 3.05 Å and 6 Y (2 at 3.48 and 4 at 3.51 Å)", "Y2": "4 Pd at 3.01 Å, 4 Ga at 3.09 Å and 6 Y (1 at 3.48, 4 at 3.51 and 1 at 3.70 Å)", "Pd": "8 Y (4 at 3.01 and 4 at 3.05 Å), 5 Pd (4 at 3.51 and 1 at 3.55 Å) and 1 Ga at 3.56 Å", "Ga": "8 Y at 3.09 Å"}, "shortest_distances_of_other_pairs_Å": {"Ga–Ga": 3.51}, "lowest_mixture_of_other_formulas": [{"formula": "YPd", "space_group": "Cmcm", "share_of_atoms": 0.667, "formation_energy_eV_per_atom": -0.921, "structure_is_from": "the Materials Project"}, {"formula": "YGa", "space_group": "Cmcm", "share_of_atoms": 0.333, "formation_energy_eV_per_atom": -0.764, "structure_is_from": "the Materials Project"}], "energy_above_that_mixture_meV_per_atom": 57}, "structure": {"cell": {"a": 3.51, "c": 10.665}, "sites": [["Y", "1a", 0, 0, 0], ["Y", "2g", 0, 0, 0.3268], ["Pd", "2h", 0.5, 0.5, 0.1664], ["Ga", "1d", 0.5, 0.5, 0.5]], "relaxed_in": "r²SCAN", "before_relaxation": {"source": "a calculated one from the Alexandria database", "space_group": "P4/mmm", "cell": {"a": 3.508, "c": 10.838}, "sites": [["Y", "1a", 0, 0, 0], ["Y", "2g", 0, 0, 0.3275], ["Pd", "2h", 0.5, 0.5, 0.1665], ["Ga", "1d", 0.5, 0.5, 0.5]]}}, "notes_on_the_results": {"notes": ["No lower state came from starting with parallel spins."]}, "run_times": {"relaxation_and_ground_state": ["The learned potential PET-MAD, first guess at the structure, which DFT may not use (6 atoms): 12 s on 4 vCPUs (AMD EPYC).", "r²SCAN single point, 5 runs (6 atoms): from 8 s (256 k-points, light settings) to 15 s (726 k-points) on 4 vCPUs (AMD EPYC), summing to 55 s.", "r²SCAN relaxation (6 atoms, 288 k-points, 5 steps): 20 s on 4 vCPUs (Intel Xeon).", "r²SCAN relaxation (6 atoms, 726 k-points, 4 steps): 11 s on 16 vCPUs (AMD EPYC).", "r²SCAN single point with band energies (6 atoms, 324 k-points, bands at 164 k-points): 22 s on 4 vCPUs (Intel Xeon).", "Together these used 10 vCPU-minutes."]}}